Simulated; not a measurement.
{"formula": "C13H14Cl2N4OZn", "space_group": "P2/c", "property": "band gap under pressure", "method": {"name": "r²SCAN+rVV10, from cells of slightly less and more volume with the shape and atoms relaxed, at 0 K", "program": "dft", "known_error": "In our tests of r²SCAN on nine mostly stiff crystals without moments, the gap's dE/d ln V was on average 1.0 eV from the measured one and its dE/dP 7 meV per GPa, though a soft crystal's error per GPa can be many times that."}, "notes": ["Its molecules, chains or layers are only weakly bound to one another, so the modulus, and any slope per GPa, is rough.", "The remaining notes are on the crystal's structure and ground state.", "The gap in r²SCAN+rVV10 is typically 20 to 30% too narrow, by our tests."], "values": {"gap_slope_with_pressure_meV_per_GPa": -101, "gap_slope_with_log_volume_eV": 1.46, "least_direct_gap_slope_with_log_volume_eV": 1.49, "hydrostatic_bulk_modulus_GPa": 14.4}, "structure": {"cell": {"a": 12.149, "b": 4.562, "c": 15.003, "beta": 122.18}, "sites": [["Zn", "2e", 0, 0.0278, 0.25], ["C", "2f", 0.5, 0.3362, 0.25], ["C", "4g", 0.1724, 0.367, 0.4446], ["C", "4g", 0.242, 0.3596, 0.3283], ["C", "4g", 0.2688, 0.4346, 0.0104], ["C", "4g", 0.2724, 0.3248, 0.1067], ["C", "4g", 0.3402, 0.4423, 0.8889], ["C", "4g", 0.3528, 0.3362, 0.9807], ["O", "2f", 0.5, 0.6099, 0.25], ["N", "4g", 0.1585, 0.2689, 0.3551], ["N", "4g", 0.3916, 0.18, 0.1835], ["H", "4g", 0.1027, 0.2855, 0.4629], ["H", "4g", 0.1923, 0.1703, 0.0823], ["H", "4g", 0.2268, 0.2686, 0.2561], ["H", "4g", 0.2532, 0.4913, 0.6433], ["H", "4g", 0.4039, 0.3702, 0.8631], ["H", "4g", 0.3978, -0.0423, 0.1868], ["H", "4g", 0.4279, 0.1778, 0.0295], ["Cl", "4g", 0.0599, 0.1756, 0.6463]], "relaxed_in": "r²SCAN+rVV10", "starting_structure": "a measured one from the Crystallography Open Database"}, "ground_state": {"method": "r²SCAN+rVV10", "program": "dft", "energy_above_hull_meV_per_atom": 174, "band_gap_eV": 3.64, "magnetic_order": "none"}, "notes_on_the_results": {"notes": ["With 2% less and more volume (steps of 0.02 in ln V), and the shape and atoms relaxed, the pressure changes by +0.31 and −0.27 GPa, which is a bulk modulus of 14.4 GPa. Each 1% of volume changes a by 0.52%, b by 0.31% and c by 0.20%, and the angles too.", "The r²SCAN+rVV10 gap changes by −29 meV when squeezed and by +30 meV when stretched, so dE/d ln V is 1.46 eV and dE/dP is −101.0 meV per GPa.", "The least direct gap changes by −30 meV when squeezed and by +30 meV when stretched, so its dE/d ln V is 1.49 eV and its dE/dP is −103.4 meV per GPa.", "The remaining notes are on the crystal's structure and ground state.", "Its volume ends 5% smaller than in the measured structure from which it began. The calculation leaves out thermal and zero-point expansion."]}, "run_times": {"this_property": ["r²SCAN+rVV10 relaxation in a fixed cell, 9 runs (70 atoms, 60 k-points): from 21 s (1 step) to 81 s (9 steps) on 16 vCPUs (AMD EPYC), summing to 7.7 min.", "r²SCAN+rVV10 single point with band energies, 3 runs (70 atoms, 16 k-points, bands at 53 k-points): 23 to 27 s each on 16 vCPUs (AMD EPYC), summing to 75 s.", "Together these used 2.4 vCPU-hours."]}}